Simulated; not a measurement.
{"material": "amorphous Ge₀.₇Ta₀.₃O₂.₁₅ on Ge", "family": "amorphous insulators on silicon, germanium and other cubic channels", "design": {"channel": "Ge", "host": "Ge", "guest": "Ta", "share": 0.3, "nitrogen": 0}, "what": "one periodic stack of amorphous Ge₀.₇Ta₀.₃O₂.₁₅ and Ge(001), with two interfaces", "formula": "Ta12Ge116O102", "method": "A stack is periodic, with two abrupt interfaces on Ge(001), and has no native oxide, interlayer, hydrogen or fixed charge. The insulator has just enough extra anions to take the electrons of the faces' cut bonds. The insulator was melted and quenched between the faces by the learned potential PET-MAD, with every mass set to 25 u, under restraints that keep the channel whole, its back bonds free of anions, the anions apart and the film unpolarised. Then r²SCAN relaxed it for up to about eight steps at one k-point, with the channel's inner planes held, and lined up the two sides by the potentials at their atoms. The insulator's edges are medians over 6 cells of the glass alone, which PET-MAD quenched and r²SCAN relaxed. They are from PBE0 with 1/ε∞ of exact exchange, in one snapshot of PET-MAD's zero-point and 300 K vibrations. The channel's edges are HSE06's at r²SCAN's lattice, with the valence edge raised as spin–orbit coupling raises r²SCAN's. The code is our DFT code, but for the channel's lattice and spin–orbit shift and the glass's ε∞, which are VASP's.", "check_against_measurements": {"summary": "This method failed its check, against internal photoemission from one group on 12 channels and photoemission from seven groups on silicon. Between channels, a change in the insulator's conduction edge over the channel's valence edge was 0.68 eV off (root mean square), where 0.5 was allowed and predicting no change gives 0.70. A change of insulator was 0.69 eV off for electrons, against 0.64, and 0.87 for holes, against 0.92. Without silica, both were about twice as far off as predicting no change. Against internal photoemission, the conduction edges of insulators other than silica lay 0.5 eV too low on silicon, on average, and 0.5 eV too high on germanium. Barriers for holes were 0.7 eV too high on average, and Al₂O₃'s and HfO₂'s on silicon 0.9 to 2.3 eV too high. Nine of the alloy channels weren't compared, SiGe among them. The channel's gap, which the barrier for electrons subtracts, is unchecked, as are the density, the permittivity and the bonds.", "properties": {}}, "caveats": ["The potential feels no long-range field, and it sets where the ions near the interface end up, and so the interface's dipole. Melting eight pairs again in r²SCAN moved their mean barriers by up to 0.7 eV, and the standard errors leave that out.", "A stack has a gap if r²SCAN gives it over 0.3 eV at its one k-point. The others are averaged in, and the mean is unsound if they are the majority.", "By our own rule, a cell is partly crystallised if its cations' strongest Bragg peak is over half a perfect crystal's. Glassy ones have 0.15 to 0.4 of it, and some lie between.", "The hybrid's gaps of these glasses can miss those of real films by about 2 eV either way. Silica's is 9.9 eV against a measured 8.9 (Afanas'ev and Stesmans, 2000)."], "this_stack": {"electron_barrier_ev": 2.411, "hole_barrier_ev": 3.8, "r2scan_gap_at_one_k_point_ev": 0.74}, "mean_of_all_stacks": {"electron_barrier_ev": 1.732, "hole_barrier_ev": 4.478, "percent_with_a_gap": 80.0}, "partly_crystallised": false, "strongest_bragg_peak_of_the_cations": 0.211, "mean_atom_of_the_channel_faces": {"bonds_to_insulator_anions": 2.125, "bonds_to_insulator_cations": 0.0, "bonds_along_the_face": 0.0, "share_with_under_four_bonds": 0.0}, "largest_force_left_ev_angstrom": 0.155, "quench_ps": 14.4, "structure_from_learned_potential": {"lattice_angstrom": [[11.361, 0.0, 0.0], [0.0, 11.361, 0.0], [0.0, 0.0, 33.38]], "sites_fractional": [["Ge", 0.0195, 0.0247, 0.4239], ["Ge", 0.2262, 0.2359, 0.4273], ["Ge", 0.024, 0.4825, 0.428], ["Ge", 0.1832, 0.7239, 0.435], ["Ge", 0.518, 0.9896, 0.4275], ["Ge", 0.7142, 0.2085, 0.4251], ["Ge", 0.4985, 0.5252, 0.4227], ["Ge", 0.7192, 0.7158, 0.4239], ["Ge", 0.1261, 0.3624, 0.3786], ["Ge", 0.3748, 0.1167, 0.3891], ["Ge", 0.1208, 0.8727, 0.3836], ["Ge", 0.3545, 0.6402, 0.3845], ["Ge", 0.6128, 0.3681, 0.3866], ["Ge", 0.8681, 0.1203, 0.3825], ["Ge", 0.6242, 0.8643, 0.3807], ["Ge", 0.8784, 0.611, 0.3877], ["Ge", 0.992, 0.2442, 0.3394], ["Ge", 0.2513, 0.9975, 0.3426], ["Ge", 0.9945, 0.7454, 0.3423], ["Ge", 0.2503, 0.5001, 0.3407], ["Ge", 0.4931, 0.2448, 0.3427], ["Ge", 0.7487, 0.9939, 0.3401], ["Ge", 0.4922, 0.7458, 0.34], ["Ge", 0.748, 0.4912, 0.3434], ["Ge", 0.125, 0.125, 0.2978], ["Ge", 0.375, 0.375, 0.2978], ["Ge", 0.125, 0.625, 0.2978], ["Ge", 0.375, 0.875, 0.2978], ["Ge", 0.625, 0.125, 0.2978], ["Ge", 0.875, 0.375, 0.2978], ["Ge", 0.625, 0.625, 0.2978], ["Ge", 0.875, 0.875, 0.2978], ["Ge", 0.0, 0.0, 0.2553], ["Ge", 0.25, 0.25, 0.2553], ["Ge", 0.0, 0.5, 0.2553], ["Ge", 0.25, 0.75, 0.2553], ["Ge", 0.5, 0.0, 0.2553], ["Ge", 0.75, 0.25, 0.2553], ["Ge", 0.5, 0.5, 0.2553], ["Ge", 0.75, 0.75, 0.2553], ["Ge", 0.125, 0.375, 0.2127], ["Ge", 0.375, 0.125, 0.2127], ["Ge", 0.125, 0.875, 0.2127], ["Ge", 0.375, 0.625, 0.2127], ["Ge", 0.625, 0.375, 0.2127], ["Ge", 0.875, 0.125, 0.2127], ["Ge", 0.625, 0.875, 0.2127], ["Ge", 0.875, 0.625, 0.2127], ["Ge", 0.0, 0.25, 0.1702], ["Ge", 0.25, 0.0, 0.1702], ["Ge", 0.0, 0.75, 0.1702], ["Ge", 0.25, 0.5, 0.1702], ["Ge", 0.5, 0.25, 0.1702], ["Ge", 0.75, 0.0, 0.1702], ["Ge", 0.5, 0.75, 0.1702], ["Ge", 0.75, 0.5, 0.1702], ["Ge", 0.125, 0.125, 0.1276], ["Ge", 0.375, 0.375, 0.1276], ["Ge", 0.125, 0.625, 0.1276], ["Ge", 0.375, 0.875, 0.1276], ["Ge", 0.625, 0.125, 0.1276], ["Ge", 0.875, 0.375, 0.1276], ["Ge", 0.625, 0.625, 0.1276], ["Ge", 0.875, 0.875, 0.1276], ["Ge", 0.9981, 0.0059, 0.0872], ["Ge", 0.2505, 0.252, 0.084], ["Ge", 0.9974, 0.5048, 0.0831], ["Ge", 0.249, 0.7528, 0.0842], ["Ge", 0.4926, 0.0094, 0.0834], ["Ge", 0.75, 0.2556, 0.0828], ["Ge", 0.5009, 0.501, 0.0861], ["Ge", 0.7417, 0.7634, 0.0873], ["Ge", 0.1393, 0.3889, 0.0419], ["Ge", 0.3725, 0.1335, 0.0367], ["Ge", 0.1241, 0.8905, 0.0446], ["Ge", 0.3968, 0.644, 0.0454], ["Ge", 0.6261, 0.3875, 0.0401], ["Ge", 0.8879, 0.1349, 0.0436], ["Ge", 0.6267, 0.8941, 0.0432], ["Ge", 0.8711, 0.6487, 0.0457], ["Ge", 0.0322, 0.2445, 0.0019], ["Ge", 0.2239, 0.0211, 0.9942], ["Ge", 0.9773, 0.7943, 0.0029], ["Ge", 0.2906, 0.5029, 0.0037], ["Ge", 0.4814, 0.2848, 0.9968], ["Ge", 0.7751, 0.0021, 0.0017], ["Ge", 0.5152, 0.7747, 0.9947], ["Ge", 0.7146, 0.5626, 0.0055], ["O", 0.3772, 0.3912, 0.9801], ["Ge", 0.7909, 0.5151, 0.6308], ["O", 0.1559, 0.6663, 0.7594], ["O", 0.9306, 0.8037, 0.5386], ["Ta", 0.725, 0.4808, 0.761], ["O", 0.2517, 0.4207, 0.7453], ["Ta", 0.0841, 0.3958, 0.8657], ["Ge", 0.508, 0.1319, 0.6282], ["Ge", 0.137, 0.8769, 0.5914], ["O", 0.9447, 0.1037, 0.8102], ["O", 0.3156, 0.58, 0.602], ["O", 0.7407, 0.6386, 0.739], ["O", 0.2814, 0.9364, 0.6003], ["O", 0.4, 0.7393, 0.5374], ["Ge", 0.9908, 0.982, 0.8393], ["O", 0.3616, 0.791, 0.9765], ["Ge", 0.2878, 0.5477, 0.6522], ["O", 0.5726, 0.8794, 0.9574], ["O", 0.7486, 0.3428, 0.9335], ["Ge", 0.2815, 0.6539, 0.5579], ["O", 0.849, 0.6062, 0.6667], ["O", 0.2442, 0.3218, 0.4725], ["O", 0.0458, 0.0104, 0.887], ["O", 0.9577, 0.97, 0.4688], ["Ta", 0.5578, 0.3957, 0.6726], ["O", 0.9559, 0.3306, 0.9678], ["Ta", 0.1686, 0.1111, 0.9076], ["Ta", 0.882, 0.4409, 0.932], ["Ge", 0.8044, 0.7177, 0.6986], ["O", 0.9449, 0.7246, 0.7939], ["O", 0.5188, 0.9682, 0.7816], ["O", 0.7011, 0.0908, 0.8081], ["Ge", 0.8188, 0.7969, 0.8093], ["O", 0.5912, 0.4895, 0.7944], ["Ta", 0.0229, 0.588, 0.7793], ["Ge", 0.8993, 0.3019, 0.4979], ["O", 0.7481, 0.0905, 0.9592], ["O", 0.9398, 0.3333, 0.8441], ["O", 0.239, 0.5894, 0.9623], ["O", 0.1209, 0.1302, 0.4429], ["O", 0.7219, 0.6915, 0.8282], ["O", 0.7832, 0.2601, 0.4681], ["O", 0.8483, 0.368, 0.6288], ["Ge", 0.6807, 0.2052, 0.9334], ["O", 0.0504, 0.8403, 0.6327], ["O", 0.9437, 0.7748, 0.7109], ["Ge", 0.6004, 0.8322, 0.9088], ["O", 0.2363, 0.0884, 0.849], ["O", 0.1728, 0.5506, 0.4455], ["O", 0.6015, 0.5417, 0.8793], ["O", 0.3673, 0.1754, 0.644], ["O", 0.7724, 0.7739, 0.4694], ["Ge", 0.2858, 0.1086, 0.682], ["Ge", 0.0243, 0.8779, 0.6831], ["O", 0.3461, 0.8619, 0.8339], ["O", 0.3563, 0.7821, 0.7491], ["O", 0.8693, 0.8915, 0.8468], ["O", 0.2433, 0.2209, 0.7162], ["O", 0.6384, 0.5024, 0.6362], ["Ge", 0.3675, 0.7334, 0.8595], ["O", 0.983, 0.4105, 0.4726], ["O", 0.5825, 0.2634, 0.6397], ["O", 0.1573, 0.0706, 0.6573], ["Ge", 0.418, 0.9239, 0.7431], ["O", 0.0375, 0.2989, 0.7647], ["O", 0.421, 0.4865, 0.668], ["O", 0.297, 0.0065, 0.7686], ["O", 0.3657, 0.2429, 0.7932], ["O", 0.479, 0.1155, 0.8538], ["O", 0.8256, 0.552, 0.9667], ["Ta", 0.9111, 0.2603, 0.7949], ["O", 0.4787, 0.3127, 0.7185], ["O", 0.4699, 0.363, 0.8556], ["O", 0.3117, 0.196, 0.9066], ["O", 0.8742, 0.8945, 0.9822], ["O", 0.8429, 0.5312, 0.8845], ["O", 0.5942, 0.0125, 0.642], ["Ge", 0.3742, 0.849, 0.5009], ["O", 0.4222, 0.4897, 0.468], ["O", 0.2522, 0.6772, 0.6769], ["O", 0.2322, 0.1672, 0.5641], ["O", 0.8303, 0.3578, 0.5398], ["Ge", 0.6241, 0.0743, 0.8531], ["O", 0.2255, 0.9604, 0.9441], ["O", 0.9465, 0.0132, 0.687], ["O", 0.474, 0.0989, 0.5779], ["O", 0.6199, 0.0975, 0.4457], ["O", 0.0686, 0.7608, 0.9606], ["O", 0.6863, 0.0498, 0.7199], ["Ge", 0.2466, 0.9665, 0.8147], ["O", 0.7232, 0.7389, 0.9113], ["Ge", 0.6637, 0.996, 0.7683], ["Ge", 0.7278, 0.6269, 0.8758], ["Ge", 0.274, 0.4718, 0.4802], ["Ge", 0.0139, 0.1298, 0.6616], ["O", 0.0518, 0.3336, 0.5742], ["Ge", 0.3508, 0.3021, 0.746], ["Ta", 0.2285, 0.7469, 0.9461], ["O", 0.0348, 0.7208, 0.4575], ["O", 0.6338, 0.932, 0.8715], ["Ta", 0.0655, 0.1608, 0.5644], ["O", 0.2536, 0.7861, 0.4761], ["O", 0.3361, 0.9874, 0.519], ["O", 0.5992, 0.6432, 0.9824], ["O", 0.3887, 0.0104, 0.6989], ["O", 0.7696, 0.3096, 0.7718], ["O", 0.0799, 0.2429, 0.8975], ["O", 0.0453, 0.4735, 0.9128], ["Ge", 0.6353, 0.9391, 0.6857], ["O", 0.2352, 0.3539, 0.8523], ["O", 0.1607, 0.7463, 0.5643], ["Ta", 0.926, 0.8148, 0.4871], ["O", 0.6144, 0.6136, 0.4419], ["O", 0.8733, 0.4997, 0.7859], ["O", 0.1028, 0.911, 0.8128], ["O", 0.5386, 0.8564, 0.7135], ["O", 0.0241, 0.5034, 0.7274], ["O", 0.3941, 0.6023, 0.8335], ["O", 0.9713, 0.1434, 0.6118], ["O", 0.181, 0.4413, 0.6643], ["Ta", 0.3641, 0.2354, 0.8508], ["Ge", 0.9152, 0.3994, 0.5818], ["O", 0.0766, 0.9909, 0.5625], ["O", 0.1566, 0.8762, 0.7099], ["O", 0.0169, 0.2637, 0.6859], ["O", 0.8725, 0.5499, 0.5864], ["O", 0.6996, 0.1742, 0.8831], ["O", 0.7594, 0.8738, 0.7696], ["O", 0.9862, 0.1832, 0.5148], ["O", 0.4833, 0.8821, 0.465], ["O", 0.738, 0.8311, 0.6714], ["Ge", 0.3316, 0.0478, 0.5676], ["Ta", 0.1155, 0.3762, 0.7125], ["O", 0.5383, 0.224, 0.9519], ["Ge", 0.5115, 0.5021, 0.8398], ["O", 0.4755, 0.7507, 0.8959], ["O", 0.0834, 0.5215, 0.8261], ["O", 0.6818, 0.4252, 0.7097], ["Ge", 0.2306, 0.7463, 0.7232], ["O", 0.244, 0.5337, 0.5262], ["O", 0.126, 0.1401, 0.9723], ["O", 0.2405, 0.7231, 0.8912]]}, "structure_after_r2scan": {"lattice_angstrom": [[11.361, 0.0, 0.0], [0.0, 11.361, 0.0], [0.0, 0.0, 33.38]], "sites_fractional": [["Ge", 0.0168, 0.0237, 0.4219], ["Ge", 0.226, 0.2329, 0.4241], ["Ge", 0.0257, 0.4837, 0.4269], ["Ge", 0.1927, 0.7246, 0.4308], ["Ge", 0.5267, 0.9942, 0.4278], ["Ge", 0.7154, 0.2132, 0.4202], ["Ge", 0.5012, 0.5249, 0.4191], ["Ge", 0.7234, 0.7137, 0.4234], ["Ge", 0.1251, 0.3624, 0.3775], ["Ge", 0.3782, 0.1157, 0.3892], ["Ge", 0.1194, 0.8735, 0.3826], ["Ge", 0.3568, 0.6394, 0.3822], ["Ge", 0.6114, 0.3688, 0.3836], ["Ge", 0.8683, 0.1199, 0.3807], ["Ge", 0.6274, 0.8643, 0.3812], ["Ge", 0.8808, 0.6113, 0.387], ["Ge", 0.9922, 0.2443, 0.3382], ["Ge", 0.2523, 0.9978, 0.3421], ["Ge", 0.9948, 0.7452, 0.3412], ["Ge", 0.2506, 0.4998, 0.3394], ["Ge", 0.4921, 0.2434, 0.341], ["Ge", 0.7483, 0.9928, 0.339], ["Ge", 0.4943, 0.748, 0.3393], ["Ge", 0.7493, 0.4924, 0.3423], ["Ge", 0.125, 0.125, 0.2978], ["Ge", 0.375, 0.375, 0.2978], ["Ge", 0.125, 0.625, 0.2978], ["Ge", 0.375, 0.875, 0.2978], ["Ge", 0.625, 0.125, 0.2978], ["Ge", 0.875, 0.375, 0.2978], ["Ge", 0.625, 0.625, 0.2978], ["Ge", 0.875, 0.875, 0.2978], ["Ge", 0.0, 0.0, 0.2553], ["Ge", 0.25, 0.25, 0.2553], ["Ge", 0.0, 0.5, 0.2553], ["Ge", 0.25, 0.75, 0.2553], ["Ge", 0.5, 0.0, 0.2553], ["Ge", 0.75, 0.25, 0.2553], ["Ge", 0.5, 0.5, 0.2553], ["Ge", 0.75, 0.75, 0.2553], ["Ge", 0.125, 0.375, 0.2127], ["Ge", 0.375, 0.125, 0.2127], ["Ge", 0.125, 0.875, 0.2127], ["Ge", 0.375, 0.625, 0.2127], ["Ge", 0.625, 0.375, 0.2127], ["Ge", 0.875, 0.125, 0.2127], ["Ge", 0.625, 0.875, 0.2127], ["Ge", 0.875, 0.625, 0.2127], ["Ge", 0.0, 0.25, 0.1702], ["Ge", 0.25, 0.0, 0.1702], ["Ge", 0.0, 0.75, 0.1702], ["Ge", 0.25, 0.5, 0.1702], ["Ge", 0.5, 0.25, 0.1702], ["Ge", 0.75, 0.0, 0.1702], ["Ge", 0.5, 0.75, 0.1702], ["Ge", 0.75, 0.5, 0.1702], ["Ge", 0.125, 0.125, 0.1276], ["Ge", 0.375, 0.375, 0.1276], ["Ge", 0.125, 0.625, 0.1276], ["Ge", 0.375, 0.875, 0.1276], ["Ge", 0.625, 0.125, 0.1276], ["Ge", 0.875, 0.375, 0.1276], ["Ge", 0.625, 0.625, 0.1276], ["Ge", 0.875, 0.875, 0.1276], ["Ge", 0.9999, 0.0029, 0.0864], ["Ge", 0.2541, 0.2462, 0.0856], ["Ge", 0.9989, 0.5028, 0.0848], ["Ge", 0.2496, 0.7511, 0.084], ["Ge", 0.4977, 0.0025, 0.0834], ["Ge", 0.7504, 0.2521, 0.0842], ["Ge", 0.5019, 0.4999, 0.0856], ["Ge", 0.7451, 0.7591, 0.0863], ["Ge", 0.1343, 0.3782, 0.0459], ["Ge", 0.3732, 0.1243, 0.0379], ["Ge", 0.1263, 0.8858, 0.0424], ["Ge", 0.3855, 0.6323, 0.0435], ["Ge", 0.6283, 0.3795, 0.0408], ["Ge", 0.88, 0.1282, 0.0435], ["Ge", 0.624, 0.8817, 0.0407], ["Ge", 0.8733, 0.6389, 0.0449], ["Ge", 0.0233, 0.2437, 0.0058], ["Ge", 0.2169, 0.0279, 0.994], ["Ge", 0.9796, 0.7837, 0.003], ["Ge", 0.287, 0.4755, 0.0066], ["Ge", 0.4878, 0.2695, 0.9992], ["Ge", 0.7752, 0.9889, 0.0008], ["Ge", 0.5068, 0.753, 0.9958], ["Ge", 0.7183, 0.5491, 0.0053], ["O", 0.3818, 0.3737, 0.9827], ["Ge", 0.7759, 0.496, 0.6255], ["O", 0.1422, 0.6472, 0.7539], ["O", 0.9435, 0.802, 0.5375], ["Ta", 0.7201, 0.4513, 0.755], ["O", 0.2405, 0.4031, 0.7358], ["Ta", 0.081, 0.3755, 0.863], ["Ge", 0.5006, 0.1078, 0.6228], ["Ge", 0.1227, 0.8637, 0.5818], ["O", 0.9349, 0.0944, 0.8043], ["O", 0.3146, 0.5753, 0.5977], ["O", 0.7503, 0.6105, 0.7359], ["O", 0.2669, 0.9232, 0.5935], ["O", 0.4067, 0.738, 0.5365], ["Ge", 0.9816, 0.9733, 0.8333], ["O", 0.3364, 0.7557, 0.9701], ["Ge", 0.2762, 0.5304, 0.6457], ["O", 0.5484, 0.8544, 0.9555], ["O", 0.7592, 0.3122, 0.93], ["Ge", 0.2864, 0.6488, 0.5529], ["O", 0.8387, 0.5809, 0.662], ["O", 0.2438, 0.3188, 0.4691], ["O", 0.0398, 0.004, 0.8804], ["O", 0.9541, 0.967, 0.4664], ["Ta", 0.5441, 0.3738, 0.6661], ["O", 0.9597, 0.3354, 0.9701], ["Ta", 0.1725, 0.0956, 0.9004], ["Ta", 0.8794, 0.4253, 0.9301], ["Ge", 0.8005, 0.6939, 0.6942], ["O", 0.9321, 0.6925, 0.7908], ["O", 0.5109, 0.9341, 0.7764], ["O", 0.6941, 0.0573, 0.8055], ["Ge", 0.8123, 0.7755, 0.8062], ["O", 0.5904, 0.4715, 0.7888], ["Ta", 0.0156, 0.5616, 0.7745], ["Ge", 0.9026, 0.3055, 0.4922], ["O", 0.7445, 0.0622, 0.9552], ["O", 0.9423, 0.3099, 0.8408], ["O", 0.2232, 0.5368, 0.9617], ["O", 0.1246, 0.1239, 0.4398], ["O", 0.7141, 0.6748, 0.8268], ["O", 0.798, 0.2946, 0.4548], ["O", 0.8336, 0.3492, 0.6229], ["Ge", 0.6784, 0.1814, 0.9314], ["O", 0.0399, 0.8243, 0.6239], ["O", 0.9393, 0.7555, 0.7032], ["Ge", 0.583, 0.8085, 0.9073], ["O", 0.2295, 0.0724, 0.8424], ["O", 0.1748, 0.5501, 0.4415], ["O", 0.5942, 0.5187, 0.8747], ["O", 0.3586, 0.1501, 0.6377], ["O", 0.7781, 0.7651, 0.4697], ["Ge", 0.2737, 0.085, 0.6753], ["Ge", 0.0155, 0.8602, 0.6744], ["O", 0.3271, 0.8419, 0.8337], ["O", 0.3406, 0.7614, 0.7443], ["O", 0.8639, 0.877, 0.8412], ["O", 0.2305, 0.2009, 0.708], ["O", 0.6239, 0.4844, 0.6308], ["Ge", 0.3555, 0.7087, 0.8556], ["O", 0.9927, 0.4211, 0.4741], ["O", 0.5726, 0.2417, 0.6335], ["O", 0.1449, 0.0515, 0.6499], ["Ge", 0.408, 0.9001, 0.7374], ["O", 0.0321, 0.2788, 0.7565], ["O", 0.4063, 0.4614, 0.6612], ["O", 0.2912, 0.9848, 0.764], ["O", 0.3493, 0.225, 0.785], ["O", 0.4704, 0.0952, 0.8435], ["O", 0.8148, 0.5373, 0.9628], ["Ta", 0.9063, 0.2532, 0.7887], ["O", 0.4673, 0.2895, 0.7117], ["O", 0.4677, 0.3438, 0.8465], ["O", 0.3148, 0.182, 0.8981], ["O", 0.8757, 0.8813, 0.9821], ["O", 0.8342, 0.5131, 0.8819], ["O", 0.5896, 0.9912, 0.6374], ["Ge", 0.3838, 0.8442, 0.4983], ["O", 0.4246, 0.4826, 0.4633], ["O", 0.2408, 0.656, 0.6722], ["O", 0.2271, 0.161, 0.5591], ["O", 0.8214, 0.3404, 0.5342], ["Ge", 0.6126, 0.0492, 0.8498], ["O", 0.2244, 0.9857, 0.9425], ["O", 0.9338, 0.9932, 0.6773], ["O", 0.4669, 0.0759, 0.5726], ["O", 0.6297, 0.1027, 0.4452], ["O", 0.0662, 0.7388, 0.9603], ["O", 0.6759, 0.0201, 0.7161], ["Ge", 0.2375, 0.9461, 0.8096], ["O", 0.7081, 0.7184, 0.9101], ["Ge", 0.6557, 0.967, 0.7648], ["Ge", 0.7187, 0.6079, 0.8742], ["Ge", 0.2764, 0.4686, 0.4753], ["Ge", 0.0018, 0.1118, 0.653], ["O", 0.0428, 0.3259, 0.569], ["Ge", 0.3366, 0.2821, 0.7377], ["Ta", 0.2154, 0.6889, 0.943], ["O", 0.0451, 0.7271, 0.4555], ["O", 0.6147, 0.9092, 0.8701], ["Ta", 0.0608, 0.1546, 0.5568], ["O", 0.2774, 0.766, 0.4717], ["O", 0.3241, 0.9784, 0.5134], ["O", 0.6007, 0.6282, 0.9839], ["O", 0.3771, 0.9904, 0.694], ["O", 0.7579, 0.2805, 0.7649], ["O", 0.0842, 0.2336, 0.8984], ["O", 0.0385, 0.4628, 0.908], ["Ge", 0.6248, 0.9127, 0.6809], ["O", 0.2314, 0.3372, 0.8468], ["O", 0.1596, 0.7342, 0.5559], ["Ta", 0.9318, 0.8113, 0.4856], ["O", 0.616, 0.612, 0.4396], ["O", 0.8736, 0.4536, 0.7812], ["O", 0.0912, 0.8978, 0.8067], ["O", 0.5219, 0.8299, 0.706], ["O", 0.0124, 0.4846, 0.7206], ["O", 0.3924, 0.5862, 0.8261], ["O", 0.9624, 0.1319, 0.6032], ["O", 0.1668, 0.4247, 0.6553], ["Ta", 0.3596, 0.2196, 0.8424], ["Ge", 0.9028, 0.3838, 0.5767], ["O", 0.0725, 0.9858, 0.5541], ["O", 0.1468, 0.8587, 0.7022], ["O", 0.004, 0.2452, 0.6778], ["O", 0.8557, 0.5336, 0.5812], ["O", 0.6815, 0.151, 0.8807], ["O", 0.7521, 0.8447, 0.7648], ["O", 0.9867, 0.1821, 0.5064], ["O", 0.5001, 0.8876, 0.4666], ["O", 0.7268, 0.8032, 0.6673], ["Ge", 0.3204, 0.0362, 0.5624], ["Ta", 0.1026, 0.3582, 0.7041], ["O", 0.5422, 0.2106, 0.9535], ["Ge", 0.5082, 0.4855, 0.8336], ["O", 0.4641, 0.7229, 0.8917], ["O", 0.0791, 0.4986, 0.8207], ["O", 0.6675, 0.4054, 0.704], ["Ge", 0.2161, 0.7277, 0.7175], ["O", 0.2528, 0.5267, 0.5222], ["O", 0.1166, 0.1438, 0.9787], ["O", 0.2324, 0.6787, 0.887]]}, "definitions": "The barrier for holes is the channel's valence edge less the insulator's, and that for electrons is the insulator's conduction edge less the channel's. By our own rule, the glass's valence edge passes over one filled level for every 20 anions, which in oxides usually puts it 0.2 to 0.7 eV under the highest, and with nitrogen can put it further. Its conduction edge passes over up to as many empty levels that are spread over fewer than ten atoms.", "run_times": ["r²SCAN and HSE06 on the channel's crystal in our DFT code (8 atoms): 44 s on 16 vCPUs (Intel Xeon).", "melt, quench and vibrations of the glass with PET-MAD, 6 runs (107 atoms): 1,189 to 2,142 s each on 4 vCPUs (AMD EPYC, Intel Xeon).", "r²SCAN relaxation of the glass in our DFT code, 6 runs (107 atoms): 182 to 937 s each on 16 vCPUs (AMD EPYC, Intel Xeon).", "levels of the glass in our DFT code, once with HSE06 and twice with dielectric-dependent PBE0, 6 runs (107 atoms): 372 to 772 s each on 16 vCPUs (AMD EPYC, Intel Xeon).", "melt and quench of the insulator on the channel with PET-MAD, 10 runs (230 atoms): 1,084 to 1,915 s each on 16 vCPUs (AMD EPYC).", "r²SCAN relaxation of the stack in our DFT code, 10 runs (230 atoms): 247 to 568 s each on 16 vCPUs (Intel Xeon)."]}